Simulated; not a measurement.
{"formula": "Ag2MgSiSe3S", "space_group": "Cm", "property": "surface energy and band edges", "of": {"face": "(0 0 1)", "terminations": ["half a plane of Ag, with 2 Se at 1.72 Å beneath it as cut", "half a plane of Ag, with Se at 1.53 Å beneath it as cut"]}, "method": {"name": "r²SCAN on a slab, with HSE06 for the band edges that are marked so", "program": "dft", "known_error": "In our tests on ten faces, ionisation energies were on average 0.4 eV off in HSE06 and 0.8 in r²SCAN, and up to 1.1 and 1.7 too low (MgO), and seven faces' affinities 0.3 and 0.4 eV off on average, and up to 0.9 and 1.2; the surface energy is untested."}, "notes": ["The cut leaves half of one plane on each side, and a face that ends in a whole plane can have very different values.", "The cut breaks 9.3 Ag–Se (2.65 to 2.66 Å) and 3.1 Ag–S (2.52 Å) bonds per nm², for the two new faces together.", "The slab's two sides differ, so its energy and stress are their means, and any pair of numbers is in the order of the terminations.", "The slab is bare and stoichiometric. A learned potential (PET-OMat) chose its cut and starting positions, from which r²SCAN relaxed it, with its middle held. A reconstruction may have been missed.", "The remaining notes are on the crystal's structure and ground state.", "r²SCAN puts Cu's and Ag's filled d levels too high, so such a compound's gap is typically 0.6 to 1.1 eV too narrow, and can close."], "caution": "Some of these results are doubtful; see the notes after them.", "values": {"mean_surface_energy_J_per_m2": 0.31, "ionisation_energy_eV": [5.05, 5.1], "electron_affinity_eV": [3.69, 3.74], "ionisation_energy_hse06_eV": [5.37, 5.46], "electron_affinity_hse06_eV": [3.47, 3.55], "mean_tensile_surface_stress_averaged_over_directions_N_per_m": -0.2, "outer_atoms_move_out_from_slab_middle_A": [{"Ag": -1.2}, {"Ag": -1.13}]}, "structure": {"cell": {"a": 7.998, "b": 8.095, "c": 7.183, "beta": 123.52}, "sites": [["Ag", "4b", 0, 0.2327, 0], ["Mg", "2a", 0.4898, 0, 0.482], ["Si", "2a", 1.0006, 0, 0.4858], ["Se", "2a", 0.6573, 0, 0.2548], ["Se", "4b", 0.1082, 0.2273, 0.7121], ["S", "2a", 0.1167, 0, 0.2787]], "relaxed_in": "r²SCAN", "starting_structure": "a calculated one from the Open Quantum Materials Database", "slab": {"atoms": 32, "thickness_A": 24.0, "surface_cell": {"a": 5.69, "b": 5.69, "gamma": 90.7}}}, "ground_state": {"method": "r²SCAN", "program": "dft", "energy_above_hull_meV_per_atom": 54, "magnetic_order": "none"}, "notes_on_the_results": {"notes": ["Relaxing moves Ag atoms by up to 1.2 Å, so the values are of a face that has rearranged, and may no longer end as it was cut."]}, "run_times": {"this_property": ["The learned potential PET-OMat, first guess at the structure, which DFT may not use (8 atoms): 8 s on 4 vCPUs (Intel Xeon).", "The learned potential PET-OMat, screening and relaxations of candidate slabs, 3 runs (at most 128 atoms): from 1.9 min (1 face) to 4.4 min (13 faces) on 16 vCPUs (AMD EPYC), summing to 8.7 min.", "r²SCAN single point, 4 runs (cell with vacuum): from 25 s (32 atoms, 16 k-points) to 52 s (64 atoms, 6 k-points) on 16 vCPUs (AMD EPYC), summing to 2.5 min.", "r²SCAN single point, 7 runs: from 10 s (8 atoms, 80 k-points) to 67 s (48 atoms, 6 k-points, cell with vacuum) on 4 vCPUs, summing to 4.2 min.", "r²SCAN relaxation in a fixed cell, 3 runs (cell with vacuum): from 37 s (24 atoms, 9 k-points, 4 steps) to 3.7 min (48 atoms, 6 k-points, 6 steps) on 4 vCPUs, summing to 6.4 min.", "r²SCAN relaxation in a fixed cell (32 atoms, 9 k-points, cell with vacuum, 6 steps): 31 s on 16 vCPUs (AMD EPYC).", "r²SCAN single point with band energies (32 atoms, 16 k-points, bands at 38 k-points, cell with vacuum): 79 s on 16 vCPUs (AMD EPYC).", "r²SCAN single point with band energies, 2 runs (8 atoms, bands at 1 k-point): 8 s (36 k-points) and 11 s (75 k-points) on 4 vCPUs (AMD EPYC).", "HSE06 single point with band energies (8 atoms, 75 k-points, bands at 1 k-point): 30 s on 16 vCPUs (AMD EPYC).", "HSE06 single point (24 atoms, 9 k-points, cell with vacuum): 45 s on 16 vCPUs (AMD EPYC).", "Together these used 4.5 vCPU-hours.", "These runs were for 3 cuts of its faces together."]}}